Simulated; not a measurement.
{"formula": "W2NiP3", "space_group": "C2/m", "property": "surface energy and work function", "of": {"face": "(2 0 -1)", "terminations": ["P, with W at 1.61 Å beneath it as cut", "P, with P at 0.12 Å and W2Ni at 1.64 Å beneath it as cut"]}, "method": {"name": "r²SCAN on a slab", "program": "dft", "known_error": "In our r²SCAN tests, work functions were 0.2 eV too low on average and up to 0.7 (37 faces of 16 crystals), and five elements' mean surface energies within 21% of measurement; compounds' are untested."}, "notes": ["The slab has no spin, so any moment that Ni would take up at the face is left out.", "The surface stress is rough: in our test on one face of a metal, it went from 0.8 to 1.9 N/m with the mesh and the thickness.", "The cut isn't flat, but goes round some atoms.", "The cut breaks 16.8 Ni–P (2.24 to 2.35 Å), 13.4 W–P (2.50 to 2.53 Å), 6.7 W–Ni (2.68 to 2.74 Å) and 3.4 W–W (3.12 Å) bonds per nm², for the two new faces together.", "The slab's two sides differ, so its energy and stress are their means, and any pair of numbers is in the order of the terminations.", "The slab is bare and stoichiometric. A learned potential (PET-OMat) chose its cut and starting positions, from which r²SCAN relaxed it, with its middle held. A reconstruction may have been missed, and no other thickness was tried.", "The values leave out spin–orbit coupling."], "structure": {"cell": {"a": 12.579, "b": 3.268, "c": 8.471, "beta": 105.17}, "sites": [["W", "4i", 0.1747, 0, 0.8753], ["W", "4i", 0.3226, 0, 0.6314], ["Ni", "2a", 0, 0, 0], ["Ni", "2d", 0, 0.5, 0.5], ["P", "4i", 0.0193, 0, 0.3102], ["P", "4i", 0.3185, 0, 0.3448], ["P", "4i", 0.3746, 0, 0.9368]], "relaxed_in": "r²SCAN", "starting_structure": "a calculated one from the Materials Project", "slab": {"atoms": 24, "thickness_A": 11.3, "surface_cell": {"a": 3.27, "b": 9.28, "gamma": 79.9}}}, "values": {"mean_surface_energy_J_per_m2": 1.91, "work_function_eV": [5.18, 5.31], "mean_tensile_surface_stress_averaged_over_directions_N_per_m": 2.2, "outer_atoms_move_out_from_slab_middle_A": [{"P": -0.05}, {"P": -0.04}]}, "ground_state": {"method": "r²SCAN", "program": "dft", "energy_above_hull_meV_per_atom": 45, "magnetic_order": "none"}, "run_times": {"this_property": ["The learned potential PET-OMat, first guess at the structure, which DFT may not use (12 atoms): 9 s on 4 vCPUs (AMD EPYC).", "The learned potential PET-OMat, screening and relaxations of candidate slabs, 3 runs (at most 112 atoms): from 77 s (1 face) to 8.4 min (15 faces) on 16 vCPUs (AMD EPYC), summing to 11 min.", "r²SCAN relaxation in a fixed cell, 7 runs (cell with vacuum): from 63 s (24 atoms, 72 k-points, 6 steps) to 2.3 min (48 atoms, 36 k-points, 7 steps) on 16 vCPUs (AMD EPYC), summing to 11 min.", "r²SCAN single point, 13 runs: from 28 s (12 atoms, 1,224 k-points) to 2.6 min (48 atoms, 81 k-points, cell with vacuum) on 16 vCPUs (AMD EPYC), summing to 18 min.", "Together these used 11 vCPU-hours.", "These runs were for 7 cuts of its faces together."]}}